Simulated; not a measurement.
{"formula": "Nb2Se3", "space_group": "P2_1/m", "property": "core-level shift in X-ray photoemission", "of": {"line": "Se 3d", "reference": "2H-NbSe₂, in space group 194"}, "method": {"name": "r²SCAN without spin–orbit coupling, with a core electron lifted to the Fermi level on one atom in a supercell of 40 atoms, and the valence electrons relaxed (ΔSCF). Our own script subtracts the reference crystal's result", "program": "VASP 6.6.1", "known_error": "In our tests on 43 lines of metals it missed the measured shifts by 0.3 eV on average, and Pd's and Pt's in intermetallics were about 0.6 too high."}, "notes": ["The sites of Se are numbered as the structure lists them, and a value without a site is the mean over its atoms.", "A positive shift is a higher binding energy than the reference's. The initial-state part is from the level's depth in the ground state, and the screening part is positive where the hole is screened less well than in the reference. Satellites, vibrations and surfaces are left out.", "The level's depth is from the crystal's own cell, and the screening part from two runs of the supercell with the same settings, with the hole and without. There the hole's atom is a species of its own, and the others may have softer PAW files.", "The reference was calculated at its measured structure."], "values": {"binding_energy_from_the_fermi_level_eV": 53.99, "binding_energy_shift_eV": 0.89, "initial_state_part_eV": 0.73, "screening_part_eV": 0.15, "binding_energy_from_the_fermi_level_by_site_eV": {"Se1": 54.06, "Se2": 53.73, "Se3": 54.17}, "binding_energy_shift_by_site_eV": {"Se1": 0.96, "Se2": 0.62, "Se3": 1.07}, "initial_state_part_by_site_eV": {"Se1": 0.75, "Se2": 0.56, "Se3": 0.9}, "screening_part_by_site_eV": {"Se1": 0.21, "Se2": 0.07, "Se3": 0.18}, "counted_from": "the Fermi level", "reference_counted_from": "the Fermi level"}, "structure": {"cell": {"a": 6.601, "b": 3.471, "c": 9.293, "beta": 104.17}, "sites": [["Nb", "2e", 0.1148, 0.25, 0.1341], ["Nb", "2e", 0.3216, 0.25, 0.5023], ["Se", "2e", 0.5248, 0.25, 0.298], ["Se", "2e", 0.7304, 0.25, 0.0123], ["Se", "2e", 0.9666, 0.25, 0.6576]], "relaxed_in": "r²SCAN", "starting_structure": "a measured one from the Crystallography Open Database"}, "ground_state": {"method": "r²SCAN", "program": "our DFT code", "energy_above_hull_meV_per_atom": 38, "magnetic_order": "none"}, "run_times": {"this_property": ["VASP, r²SCAN ground state with its core levels, 2 runs: 56 s (6 atoms, 784 k-points) and 3.9 min (10 atoms, 440 k-points) on 16 vCPUs (AMD EPYC).", "VASP, r²SCAN ΔSCF core-level binding energy from a ground state and a core-hole run, 4 runs: from 5.3 min (40 atoms, 36 k-points) to 11 min (54 atoms, 3×3×3 k-mesh) on 16 vCPUs, summing to 34 min.", "Together these used 10 vCPU-hours.", "Its runs, timed or not, include those on its reference."]}}